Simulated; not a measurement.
{"what": "The passage of one Ru atom through monolayer h-BN with a single B vacancy, at 2% biaxial tension.", "series": ["Metals through monolayer h-BN with a single B vacancy, at 2% biaxial tension (the metal changes)", "Ru through monolayer h-BN with a single B vacancy, under biaxial tension (the strain changes)"], "method": "Plane-wave PAW DFT in our DFT code, with a smooth cutoff about 510 eV, Gaussian smearing of 0.01 eV, a dipole correction and a search for lower electronic states at each minimum and top. Structures, and every value that names no other method, are from r²SCAN+rVV10 on Γ alone, at its own lattice constant. The values of HSE06+rVV10, rev-vdW-DF2, RPBE are single points at those structures, and not their own minima or saddles. HSE06's rVV10 has our DFT code's own fitted damping. RPBE has no dispersion. The periodic cell is neutral, with one guest, and the sheet free-standing, with no substrate, metal film or field. Energies are static, with no zero-point or thermal terms, and with collinear spin and no spin–orbit coupling.", "search": "The learned potential PET-MAD-S 1.6 proposed the structures: it dropped the atom on up to ten spots of each face (or of one, where they're alike) and put it at 16 random places in the sheet, all within 2.3 Å of the defect's middle, and relaxed 11 ways through, of which 1 had its minima relaxed in DFT. The minima and tops given here were then relaxed in r²SCAN+rVV10, with every atom free and the cell fixed, the tops by a climbing elastic band. The atom was also dropped into the widest channel in r²SCAN+rVV10 itself. The path is the lowest over all those hops, which may be joined through copies by symmetry. Hops that looked far lower than the highest weren't climbed. No path was tried on which the atom stays behind in place of one of the sheet's, so a lower route may exist.", "lab_check": "The barriers are unchecked, as we found no measured one for a metal's passage through a known opening. Against related measurements, mostly on supported sheets or bulk crystals, r²SCAN+rVV10 missed two of our marks. Taking a top under the free atom's energy plus 0.3 eV as passable, it gave 4 of 5 reported outcomes (3 of them inferred with DFT's help), but not the only one that was blocked, Au at bilayer silica. For K on graphene it gave a binding 46% (0.46 eV) stronger, and a height just over 7% lower, than those on graphite, against marks of 25% and 7%. It met our marks on 6 bond lengths in graphene's holes (1.2% off on average; 4 are EXAFS fits of N-doped carbon powders) and on adatoms' sites and magnetism (5 of 6 right, but not Co's site).", "known_errors": "The search can miss a lower path or minimum. A second one, with other random starts and twice the effort, moved 5 of 58 random cases' barriers by over 0.1 eV: one down by 0.4 eV (53%), and four up by 8 to 14%. Another learned potential led DFT to a barrier over 0.1 eV lower in 2 of 27 (by 4 to 5%), and to such a deeper minimum in 1 of 28 (by 7% of its binding). Cells about twice as large moved 10 barriers by 0.05 eV on average (1.5% of their mean, but 45% of the smallest), and their binding energies by up to 7%, though the cases that depend most on the k-mesh weren't among them. In 4 cases VASP, on the same structures, differed by up to 0.02 eV in the barrier (at most 8%) and up to 0.13 eV in the binding energy (29% of that one).", "definitions": "A minimum counts if the guest has pulled none of the sheet's atoms from its place and lies within 3.1 Å of the defect's axis, or else only where no other was found. A landing is the lowest such one that an atom dropped from that side relaxed into, which can lie within the sheet, or at which the proposed paths stopped at over 0.5 Å from the middle on that side, if the way from there has the same top. A barrier is the path's top over that landing, so it leaves out the energy to get away again afterwards. The binding energy is the free atom's and the empty sheet's, less that of the deepest minimum that counts, which needn't lie on the path. A height is over the sheet's middle plane, as that lies about the atom. The solid metal is hcp Ru.", "empty_sheet": {"cell": "N36B35", "unstrained_lattice_constant_A": 2.499, "faces_are_alike": true, "widest_straight_channel_radius_to_the_nuclei_A": 1.67, "buckling_A": 0.0, "cell_moment_muB": {"r²SCAN+rVV10": 1.0, "HSE06+rVV10": 1.0, "rev-vdW-DF2": 1.0, "RPBE": 1.0}, "highest_filled_and_lowest_empty_level_from_the_upper_vacuum_eV": {"r²SCAN+rVV10": [-6.12, -4.8], "HSE06+rVV10": [-6.67, -4.45]}, "about": "This is the lowest form that was found from starts near the plain cut. One whose atoms have hopped to other sites could be lower.", "largest_move_as_the_opening_relaxed_A": 0.23}, "free_atom_moment_muB": {"r²SCAN+rVV10": 4.0, "HSE06+rVV10": 4.0, "rev-vdW-DF2": 4.0, "RPBE": 4.0}, "outcome": "In r²SCAN+rVV10 the opening holds the atom 7.7 eV more tightly than the perfect sheet does, so getting away costs more than passing.", "energies": {"barrier_from_above_eV": {"r²SCAN+rVV10": 1.58, "HSE06+rVV10": 1.66, "rev-vdW-DF2": 1.57, "RPBE": 1.78}, "binding_energy_eV": {"r²SCAN+rVV10": 8.8, "HSE06+rVV10": 8.84, "rev-vdW-DF2": 9.39, "RPBE": 8.26}, "top_over_the_free_atom_eV": {"r²SCAN+rVV10": -7.22, "HSE06+rVV10": -7.18, "rev-vdW-DF2": -7.82, "RPBE": -6.47}, "deepest_minimum_over_the_solid_metal_eV": {"r²SCAN+rVV10": -2.13}, "top_over_the_solid_metal_eV": {"r²SCAN+rVV10": -0.55}, "deepest_minimum_over_an_adatom_on_the_perfect_sheet_eV": {"r²SCAN+rVV10": -7.72, "HSE06+rVV10": -7.86, "rev-vdW-DF2": -8.06, "RPBE": -7.72}, "top_over_an_adatom_on_the_perfect_sheet_eV": {"r²SCAN+rVV10": -6.15, "HSE06+rVV10": -6.2, "rev-vdW-DF2": -6.49, "RPBE": -5.94}}, "agreement": {"barrier_from_above": "The 4 functionals span 0.21 eV (13% of r²SCAN+rVV10's value), and agree on the sign.", "binding_energy": "The 4 functionals span 1.13 eV (13% of r²SCAN+rVV10's value), and agree on the sign.", "top_over_the_free_atom": "The 4 functionals span 1.35 eV (19% of r²SCAN+rVV10's value), and agree on the sign."}, "rates": {"about": "log₁₀ of the passages a second of an atom at the upper landing, by Arrhenius's law with an assumed, and not calculated, attempt frequency of 10¹³ per second. It leaves out getting away on the far side, and the atom's leaving by easier ways.", "at_100_C": {"r²SCAN+rVV10": -8.3, "HSE06+rVV10": -9.4, "rev-vdW-DF2": -8.2, "RPBE": -11.0, "spread_in_decades": 2.8}, "at_400_C": {"r²SCAN+rVV10": 1.2, "HSE06+rVV10": 0.6, "rev-vdW-DF2": 1.2, "RPBE": -0.3, "spread_in_decades": 1.6}}, "landing_from_above": {"height_A": 1.11, "nearest_neighbours_A": {"N": [1.9, 1.91, 1.91]}, "guest_hirshfeld_moment_muB": 0.84, "guest_bader_charge_e": 1.05, "largest_move_of_a_sheet_atom_A": 0.36, "cell_moment_muB": {"r²SCAN+rVV10": 1.0, "HSE06+rVV10": 1.0, "rev-vdW-DF2": 1.0, "RPBE": 1.0}, "highest_filled_and_lowest_empty_level_from_the_upper_vacuum_eV": {"r²SCAN+rVV10": [-4.43, -3.49], "HSE06+rVV10": [-5.29, -3.09]}}, "top_of_the_path": {"height_A": -0.06, "nearest_neighbours_A": {"N": [1.8, 1.84, 1.84]}, "guest_hirshfeld_moment_muB": 0.78, "guest_bader_charge_e": 1.01, "largest_move_of_a_sheet_atom_A": 0.69, "cell_moment_muB": {"r²SCAN+rVV10": 1.0, "HSE06+rVV10": 1.0, "rev-vdW-DF2": 1.0, "RPBE": 1.0}, "highest_filled_and_lowest_empty_level_from_the_upper_vacuum_eV": {"r²SCAN+rVV10": [-4.26, -3.15], "HSE06+rVV10": [-5.08, -2.68]}, "energy_of_bending_the_sheet_alone_eV": 0.72}, "path": {"about": "From above to below, in r²SCAN+rVV10. Energies count from the landing from above, and the images' include the smearing's entropy.", "steps": [{"minimum_eV": 0.0, "height_A": 1.11, "nearest_neighbours_A": {"N": [1.9, 1.91, 1.91]}}, {"hop": "climbed", "top_eV": 1.58, "images_height_A": [1.11, 0.94, -0.06, -0.94, -1.11], "images_eV": [0.0, 0.25, 1.58, 0.22, 0.0], "images_cell_moment_muB": [1.0, 1.0, 1.0, 1.0, 1.0]}, {"minimum_eV": 0.0, "height_A": -1.11, "nearest_neighbours_A": {"N": [1.9, 1.91, 1.91]}}], "crosses_this_far_from_the_axis_A": 0.1}, "structures": {"about": "Cartesian positions in Å, from r²SCAN+rVV10, of the guest and of 24 of the sheet's atoms about its way.", "cell": [[15.296, 0.0, 0.0], [-7.648, 13.247, 0.0], [0.0, 0.0, 14.0]], "empty": ["N 1.46 -0.86 0.00", "B -1.32 2.24 0.00", "N -0.01 1.70 0.00", "N -1.29 3.72 0.00", "B 1.28 -2.26 0.00", "N 2.58 -2.98 0.00", "B 2.58 0.01 0.00", "N 3.86 -0.75 0.00", "B 1.30 2.23 0.00", "N 2.56 1.48 0.00", "B 0.00 4.44 0.00", "N 1.28 3.71 0.00", "B 3.84 -2.22 0.00", "B 3.83 2.21 0.00", "N -3.85 -0.74 0.00", "B -3.83 -2.21 0.00", "N -2.57 -2.96 0.00", "B -2.58 0.03 0.00", "N -1.45 -0.84 0.00", "B -3.84 2.22 0.00", "N -2.57 1.49 0.00", "B 0.00 -4.44 0.00", "B -1.27 -2.25 0.00", "N 0.00 -2.97 0.00"], "landing_from_above": ["Ru 0.01 0.00 1.30", "N 1.43 -0.83 0.34", "B -1.29 2.26 0.15", "N 0.00 1.65 0.35", "N -1.29 3.72 0.00", "B 1.31 -2.25 0.13", "N 2.58 -2.97 -0.02", "B 2.61 -0.01 0.13", "N 3.86 -0.74 -0.03", "B 1.29 2.26 0.14", "N 2.56 1.48 0.13", "B 0.00 4.44 -0.02", "N 1.29 3.72 -0.01", "B 3.84 -2.22 -0.04", "B 3.83 2.21 0.02", "N -3.86 -0.74 0.00", "B -3.84 -2.22 -0.02", "N -2.58 -2.98 0.00", "B -2.61 -0.01 0.16", "N -1.43 -0.83 0.36", "B -3.83 2.21 0.04", "N -2.56 1.48 0.14", "B 0.00 -4.42 0.03", "B -1.31 -2.25 0.15", "N 0.00 -2.95 0.13"], "top_of_the_path": ["Ru 0.09 -0.05 -0.10", "N 1.57 -0.90 -0.68", "B -1.31 2.30 0.14", "N 0.01 1.75 0.26", "N -1.30 3.75 0.07", "B 1.35 -2.29 -0.25", "N 2.60 -3.00 -0.07", "B 2.66 -0.02 -0.25", "N 3.89 -0.75 -0.07", "B 1.31 2.31 0.05", "N 2.55 1.47 -0.11", "B 0.00 4.46 0.04", "N 1.30 3.76 0.01", "B 3.86 -2.23 -0.05", "B 3.83 2.21 -0.05", "N -3.90 -0.75 0.07", "B -3.86 -2.23 0.04", "N -2.61 -3.01 0.01", "B -2.65 -0.02 0.14", "N -1.51 -0.89 0.25", "B -3.83 2.21 0.08", "N -2.56 1.48 0.13", "B 0.00 -4.42 -0.05", "B -1.35 -2.30 0.05", "N 0.00 -2.95 -0.11"]}, "run_times": ["relaxation with r²SCAN+rVV10 in our DFT code (2 atoms): 4 s on 8 vCPUs (AMD EPYC).", "starting structures, relaxed by the learned potential PET-MAD-S 1.6 (71 atoms): 70 s on 4 vCPUs (AMD EPYC).", "r²SCAN+rVV10 relaxations in our DFT code, with searches for lower electronic states, 17 runs (71 to 72 atoms): 91 to 482 s each on 16 vCPUs (AMD EPYC, Intel Xeon).", "a search for resting places and paths, by the learned potential PET-MAD-S 1.6 (72 atoms): 434 s on 8 vCPUs (AMD EPYC).", "r²SCAN+rVV10 climbing elastic band in our DFT code, with a search for lower electronic states at its top, 2 runs (72 atoms): 533 to 596 s each on 16 vCPUs (AMD EPYC, Intel Xeon).", "single points in our DFT code, with searches for lower electronic states, by r²SCAN+rVV10, rev-vdW-DF2, RPBE, 4 runs (1 to 72 atoms): 44 to 166 s each on 16 vCPUs (AMD EPYC).", "HSE06+rVV10 single point in our DFT code, started from r²SCAN+rVV10's, with searches for lower electronic states, 4 runs (1 to 72 atoms): 16 to 34 s each on one H200.", "single points in our DFT code, with searches for lower electronic states, by r²SCAN+rVV10 (71 atoms): 100 s on 16 vCPUs (AMD EPYC).", "r²SCAN+rVV10 relaxation of the solid metal in our DFT code (2 atoms): 12 s on 8 vCPUs (AMD EPYC)."]}